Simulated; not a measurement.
{"formula": "Ce2NiGa10", "space_group": "I4/mmm", "property": "magnetic moments under pressure", "method": {"name": "r²SCAN, from cells of slightly less and more volume with the shape and atoms relaxed, at 0 K", "program": "dft", "known_error": "In our tests of r²SCAN on three strongly magnetic metals, the net moment's fall with pressure was within 12% of the measured one in two of them, but three times too small in YFe₂, and in 29 crystals whose d ln m/d ln V was 1 or more, another meta-GGA found no magnetic order in half, and typically differed by a factor of two in the rest."}, "notes": ["The remaining notes are on the crystal's structure and ground state.", "r²SCAN leaves the 4f electron of trivalent Ce at the Fermi level, which can make an insulator a metal. A partly filled 4f shell has several states in r²SCAN, and a calculation can end in one that is up to 0.1 eV per atom above the lowest.", "r²SCAN can give a metal moments that are too large, or that the real one lacks, and can choose the wrong order."], "caution": "Some of these results are doubtful; see the notes after them.", "structure": {"cell": {"a": 4.317, "c": 25.992}, "sites": [["Ce", "4e", 0, 0, 0.1423], ["Ni", "2a", 0, 0, 0], ["Ga", "4d", 0, 0.5, 0.25], ["Ga", "4e", 0, 0, 0.3035], ["Ga", "4e", 0, 0, 0.3963], ["Ga", "8g", 0, 0.5, 0.0487]], "relaxed_in": "r²SCAN", "starting_structure": "a calculated one from the Materials Project"}, "values": {"log_moment_slope_with_log_volume": 0.33, "hydrostatic_bulk_modulus_GPa": 80.6}, "ground_state": {"method": "r²SCAN", "program": "dft", "energy_above_hull_meV_per_atom": 0, "magnetic_order": "antiferromagnetic", "kind_of_order_is_decided_in_this_method": false}, "notes_on_the_results": {"notes": ["With 2% less and more volume (steps of 0.02 in ln V), and the shape and atoms relaxed, in the same magnetic order, the pressure changes by +1.69 and −1.53 GPa, which is a bulk modulus of 80.6 GPa. Each 1% of volume changes a by 0.35% and c by 0.30%.", "The integral of the spin density's size, which is 0.18 μB per atom, changes by −0.69% when squeezed and by +0.64% when stretched, so d ln m/d ln V is 0.33.", "Its elastic constants didn't settle whether the structure is mechanically stable, and these results are for it with its symmetry kept.", "The remaining notes are on the crystal's structure and ground state.", "The magnetic order is undecided, since the lowest states are too close to rank with confidence.", "A distortion to a lower symmetry strains the crystal by up to 0.5% and shifts atoms by up to 0.02 Å, which is averaged out in the structure that is given."]}, "run_times": {"this_property": ["r²SCAN relaxation in a fixed cell, 9 runs (26 atoms, 225 k-points, spin-polarised): from 12 min (2 steps) to 39 min (5 steps) on 16 vCPUs (AMD EPYC), summing to 3.7 h."]}}